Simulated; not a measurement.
{"formula": "Na2PbI4", "space_group": "Cmmm", "property": "point defect", "of": {"defect": "Na on Pb's site"}, "method": {"name": "HSE06 supercell at one k-point, with the atoms held where r²SCAN+rVV10 left them after a search in PBEsol, and corrected for its size", "program": "VASP 6.6.1, with our DFT code for the band gap and the permittivities, and pydefect 0.10.1 for the correction"}, "notes": ["Charges from +1 to −1 were calculated, in a supercell of 56 atoms whose images lie 12.8 Å apart. There, at one mean-value k-point, away from Γ, VASP relaxed eight defect structures with PBEsol, and then, with r²SCAN+rVV10, the best at each charge that the defect held. A relaxation stops, often at its first step in the second functional, once it is predicted to gain under 4 meV more in the first or 8 meV in the second, and that gain is counted. One that runs out of steps may have up to 50 meV left. The size correction (after Kumagai and Oba) uses a static permittivity of 6.7 to 13.7 by axis.", "The remaining notes are on the crystal's structure and ground state.", "Without spin–orbit coupling, the gap in r²SCAN+rVV10 of a halide of Tl or Pb is typically about 10% too narrow.", "With spin–orbit coupling a gap in r²SCAN+rVV10 is usually too narrow, so it needn't be nearer the real one than the gap without."], "caution": "Some of these results are doubtful; see the notes after them.", "values": {"stable_charges": null, "transition_levels": null}, "structure": {"cell": {"a": 8.981, "b": 12.824, "c": 4.543}, "sites": [["Na", "4e", 0.25, 0.25, 0], ["Pb", "2c", 0.5, 0, 0.5], ["I", "4g", 0.2434, 0, 0], ["I", "4j", 0, 0.2481, 0.5]], "relaxed_in": "r²SCAN+rVV10", "starting_structure": "a calculated one from the Alexandria database"}, "ground_state": {"method": "r²SCAN+rVV10", "program": "our DFT code", "energy_above_hull_meV_per_atom": 2, "magnetic_order": "none"}, "notes_on_the_results": {"notes": ["VASP then ran HSE06 on three of the defect's structures and on the perfect cell, with the atoms held. Those are the states that were stable in r²SCAN or might become so, and the hybrid hasn't tested any other charge. The valence-band top is the perfect cell's highest level, moved by r²SCAN's step from its k-point to the true top, and the gap of 3.6 eV is HSE06's by our DFT code. These values leave out spin–orbit coupling, which narrows the ground state's gap by 0.64 eV.", "Its levels in HSE06 aren't settled, since not every run finished soundly.", "Counting from the valence-band top, the study from r²SCAN+rVV10's energies, in the same gap, has (0/−1) not settled.", "These further numbers aren't settled. By HSE06's own states, at 0 and −1, (0/−1) lies 0.27 eV above the valence-band top. The energy of a hole in a wide orbital depends on the cell. At its one k-point, the perfect crystal's highest filled level lies 0.06 eV below the valence-band top, and the hole gains up to 0.06 eV by exchange with itself."], "on_the_method": {"known_error": "This sort of defect wasn't checked systematically, but donors' levels deeper than 0.1 eV were 0.3 eV from measured ones on average, and anion vacancies' 0.5 eV."}}, "run_times": {"this_property": ["Our DFT code, r²SCAN single point, 2 runs (7 atoms): 7 s (32 k-points) and 9 s (144 k-points) on 4 vCPUs (Intel Xeon).", "Our DFT code, r²SCAN single point with band energies, 3 runs (7 atoms): from 6 s (105 k-points, bands at 4 k-points) to 9 s (32 k-points, bands at 64 k-points) on 4 vCPUs, summing to 22 s.", "Our DFT code, HSE06 single point with band energies (7 atoms, 36 k-points, bands at 5 k-points): 66 s on 16 vCPUs (Intel Xeon).", "Our DFT code, r²SCAN DFPT Γ-point phonons, permittivity and Born charges with their ground state (7 atoms, 32 k-points, 150-point k-mesh for the density and further k-points of its own for the field's response): 26 s on 16 vCPUs (Intel Xeon).", "pydefect, finite-size charge corrections, 15 runs: 2 to 4 s each on 4 vCPUs, summing to 34 s.", "Its runs, timed or not, include those on the perfect crystal, and the semilocal search for the defect's structures."]}}